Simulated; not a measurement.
{"formula": "Mg2MnNi3", "space_group": "P6_3/mmc", "property": "optical response and colour of a metal", "method": {"name": "r²SCAN", "program": "dft", "known_error": "In our tests on 21 metals, its reflectance near 633 nm missed the measured one by 4 percentage points in the median, but by 19 to 28 in copper, TiN and AuAl₂, and in an earlier test by 38 in VN."}, "notes": ["The spectrum is that of independent particles, without local fields or spin–orbit coupling. The free electrons' damping isn't calculated, but taken as 0.1 eV. The transitions between bands are smeared by 0.1 eV, and their lifetimes, which would smooth peaks and dips, are left out.", "A reflectance is a flat surface's at normal incidence, and the colour is that of its mirror reflection in daylight. They and ε are means over polarisations. The film is free-standing and has that mean ε, and the sunlight is AM1.5G. The sphere is far smaller than the wavelength, and a value for a range is a mean over photon energy.", "These are the figures of the magnetic order that is given, and can change much with that order. The plasma energy and colour can be far off if the moments are false.", "The lowest plasmon is taken as the first energy at which ε₁ rises through zero with an ε₂ under 2, or under 5 if that zero is sharp. The strongest peak of energy loss can lie far higher. Over 8 eV ε₁ often grazes zero, so the plasmon can be many eV wide, and another zero could have counted. Its energy hasn't been tested against measurement.", "The remaining notes are on the crystal's structure and ground state.", "r²SCAN can give a metal moments that are too large, or that the real one lacks, and can choose the wrong order."], "structure": {"cell": {"a": 4.911, "c": 7.757}, "sites": [["Mg", "4f", "1/3", "2/3", 0.0673], ["Mn", "2a", 0, 0, 0], ["Ni", "6h", 0.8268, 0.6536, 0.25]], "relaxed_in": "r²SCAN", "starting_structure": "a guess, made by putting other elements into another crystal's structure, and relaxing or resizing it with learned potentials"}, "values": {"unscreened_plasma_energy_of_free_electrons_eV": 3.87, "least_unscreened_plasma_energy_over_polarisations_eV": 3.68, "polarisation_of_plasmon_and_onset": "none, as they are those of the mean ε", "lowest_plasmon_eV": 12.09, "interband_onset_eV": null, "reflectance_percent": {"450 nm": 53, "550 nm": 57, "633 nm": 63, "650 nm": 63}, "permittivity_at_633_nm": {"ε1": -6.8, "ε2": 21}, "interband_ε2": {"0.5 eV": 70, "0.75 eV": 49, "1 eV": 33, "1.25 eV": 29, "1.5 eV": 26, "2 eV": 19, "3 eV": 13, "5 eV": 5.5}, "plasmonic_quality_−ε1/ε2_at_633_nm": 0.33, "colour_CIELAB": {"L*": 80, "a*": 3, "b*": 5, "C*": 5}, "sunlight_absorbed_by_an_opaque_piece_percent": 39, "daylight_through_a_10_nm_film_percent": 25, "width_of_hyperbolic_range_eV": 0.0, "absorption_of_a_small_sphere_in_water_um2_per_um3": {"400 to 700 nm": 17, "700 to 1350 nm": 4.8}, "mean_interband_ε2_from_800_to_2500_nm": 39}, "ground_state": {"method": "r²SCAN", "program": "dft", "energy_above_hull_meV_per_atom": 0, "magnetic_order": "ferromagnetic"}, "notes_on_the_results": {"notes": ["The free electrons' plasma energy is 3.87 eV (4.0 across c and 3.7 along c). With the transitions between bands, the lowest plasmon lies at 12.09 eV, where the mean ε₁ rises through zero and ε₂, with the free electrons' part, is 1.2.", "The mean ε₂ of the transitions between bands is already over 1 at 0.3 eV, the lowest energy that is looked at, so no onset is given. A clear window, in which it stays under 1 just above the plasmon, is looked for only where the plasmon lies under 5 eV.", "At 633 nm, by axis, ε is −11 + 18i across c and 1.9 + 27i along c. Depending on the polarisation, it reflects 66% across c and 57% along c, a contrast of 9 points.", "The absorption of a small sphere of it in water has no strong, clear peak between 0.5 and 5 eV, but rises to 97 μm² per μm³ by 5 eV. The sphere's plasmon needs ε₁ near −3.5 and a small ε₂.", "From 1.12 eV to 2.09 eV, ε₁ is negative for one polarisation and positive for another. But to count as hyperbolic it has to be larger in size than ε₂ in both, and no such range is 0.05 eV wide. Within that stretch it comes nearest at 1.48 eV, where ε is −7.9 + 28i across c and 6.7 + 24i along c."]}, "run_times": {"this_property": ["r²SCAN single point with independent-particle optics (12 atoms, 700 k-points, 185 bands, k·p interpolation between the k-points, spin-polarised): 79 s on 16 vCPUs (AMD EPYC)."]}}